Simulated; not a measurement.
{"formula": "TiIrZn", "space_group": "P-3m1", "property": "plasma frequency and Fermi velocity", "method": {"name": "r²SCAN", "program": "The DFT code and BoltzTraP2 26.3.1", "known_error": "In our tests on 28 metals, its plasma frequencies missed the measured ones by 13% in the median and were mostly too high, most of all in the magnets Fe and FeSn, at 1.7 and 2.6 times the measured."}, "notes": ["BoltzTraP2 interpolated the bands from 238 irreducible k-points. The sums over the Fermi surface are at 300 K, without spin–orbit coupling. The plasma frequency is Drude's, unscreened. All electrons are taken to have one mean free path λ, which isn't calculated. Correlations that make electrons heavier are left out."], "structure": {"cell": {"a": 4.361, "c": 5.295}, "sites": [["Ti", "2d", "1/3", "2/3", 0.1845], ["Ir", "2d", "1/3", "2/3", 0.6981], ["Zn", "1a", 0, 0, 0], ["Zn", "1b", 0, 0, 0.5]], "relaxed_in": "r²SCAN", "starting_structure": "a calculated one from the Open Quantum Materials Database"}, "values": {"plasma_frequency_eV": 2.62, "rms_fermi_velocity_1e5_m_per_s": 4.16, "resistivity_times_mean_free_path_1e-16_ohm_m2": 32.3, "lowest_plasma_frequency_eV": 2.01, "highest_plasma_frequency_eV": 2.88, "resistivity_times_mean_free_path_along_best_axis_1e-16_ohm_m2": 26.9, "resistivity_times_mean_free_path_along_worst_axis_1e-16_ohm_m2": 54.4}, "ground_state": {"method": "r²SCAN", "program": "dft", "energy_above_hull_meV_per_atom": 0, "magnetic_order": "none"}, "notes_on_the_results": {"notes": ["The plasma frequency is 2.88 eV in the ab plane and 2.01 along c, with a root mean square of 2.62. On their own k-mesh, these sums have 0.22 states per eV and atom at the Fermi level.", "The resistivity times λ is 26.9 × 10⁻¹⁶ Ω m² in the ab plane and 54.4 along c, with a harmonic mean of 32.3."]}, "run_times": {"this_property": ["r²SCAN single point with band energies, 3 runs (6 atoms, 486 k-points): from 11 s (bands at 101 k-points) to 18 s (bands at 320 k-points) on 4 vCPUs (AMD EPYC), summing to 44 s.", "BoltzTraP2, band interpolation and Boltzmann transport, 2 runs (6 atoms, 4 bands): 5 s (101 irreducible k-points) and 5 s (238 irreducible k-points) on 4 vCPUs (AMD EPYC).", "Together these used 3.6 vCPU-minutes."]}}